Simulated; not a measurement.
{"formula": "AuAlSn", "space_group": "P4/nmm", "property": "optical response and colour of a metal", "method": {"name": "r²SCAN", "program": "dft", "known_error": "In our tests on 21 metals, its reflectance near 633 nm missed the measured one by 4 percentage points in the median, but by 19 to 28 in copper, TiN and AuAl₂, and in an earlier test by 38 in VN."}, "notes": ["The spectrum is that of independent particles, without local fields or spin–orbit coupling. The free electrons' damping isn't calculated, but taken as 0.1 eV. The transitions between bands are smeared by 0.1 eV, and their lifetimes, which would smooth peaks and dips, are left out.", "A reflectance is a flat surface's at normal incidence, and the colour is that of its mirror reflection in daylight. They and ε are means over polarisations. The film is free-standing and has that mean ε, and the sunlight is AM1.5G. The sphere is far smaller than the wavelength, and a value for a range is a mean over photon energy.", "r²SCAN puts the filled d bands of Au too high, so any transitions from them begin too low, in a true metal by some tenths of an eV.", "The lowest plasmon is taken as the first energy at which ε₁ rises through zero with an ε₂ under 2, or under 5 if that zero is sharp. The strongest peak of energy loss can lie far higher. Over 8 eV ε₁ often grazes zero, so the plasmon can be many eV wide, and another zero could have counted. Its energy hasn't been tested against measurement.", "The remaining notes are on the crystal's structure and ground state.", "r²SCAN puts grey tin, the reference for Sn, about 0.1 eV per atom too far below white tin, the metal (against the real difference in Mehl et al., arXiv:2010.07168). So a metal's formation energy can be about 0.1 eV too high for each Sn atom, as our fit to measured intermetallics also finds, with a wide scatter. That changes its energy above the hull only where elemental Sn is a competing phase."], "values": {"unscreened_plasma_energy_of_free_electrons_eV": 8.03, "least_unscreened_plasma_energy_over_polarisations_eV": 6.05, "polarisation_of_plasmon_and_onset": "across c", "lowest_plasmon_eV": 14.8, "interband_onset_eV": null, "reflectance_percent": {"450 nm": 74, "550 nm": 75, "633 nm": 76, "650 nm": 76}, "permittivity_at_633_nm": {"ε1": -22, "ε2": 30}, "interband_ε2": {"0.5 eV": 41, "0.75 eV": 48, "1 eV": 38, "1.25 eV": 38, "1.5 eV": 35, "2 eV": 28, "3 eV": 12, "5 eV": 3.8}, "plasmonic_quality_−ε1/ε2_at_633_nm": 0.74, "colour_CIELAB": {"L*": 89, "a*": 0, "b*": 1, "C*": 1}, "sunlight_absorbed_by_an_opaque_piece_percent": 23, "daylight_through_a_10_nm_film_percent": 14, "width_of_hyperbolic_range_eV": 0.0, "absorption_of_a_small_sphere_in_water_um2_per_um3": {"400 to 700 nm": 9.3, "700 to 1350 nm": 2.5}, "mean_interband_ε2_from_800_to_2500_nm": 40}, "structure": {"origin_choice": 2, "cell": {"a": 4.142, "c": 7.02}, "sites": [["Au", "2c", 0.25, 0.25, 0.2262], ["Al", "2a", 0.75, 0.25, 0], ["Sn", "2c", 0.25, 0.25, 0.6334]], "relaxed_in": "r²SCAN", "starting_structure": "a calculated one from the Alexandria database"}, "ground_state": {"method": "r²SCAN", "program": "dft", "energy_above_hull_meV_per_atom": 110, "magnetic_order": "none"}, "notes_on_the_results": {"notes": ["The free electrons' plasma energy is 8.03 eV (8.9 across c and 6.0 along c). The plasmon is given for light polarised across c, where the crystal conducts best. With the transitions between bands, the lowest plasmon lies at 14.80 eV, where that polarisation's ε₁ rises through zero and ε₂, with the free electrons' part, is 0.74.", "For light polarised across c, the ε₂ of the transitions between bands is already over 1 at 0.3 eV, the lowest energy that is looked at, so no onset is given. A clear window, in which it stays under 1 just above the plasmon, is looked for only where the plasmon lies under 5 eV.", "At 633 nm, depending on the polarisation, it reflects 77% across c and 74% along c, a contrast of 3 points.", "The absorption of a small sphere of it in water has no strong, clear peak between 0.5 and 5 eV, but rises to 113 μm² per μm³ by 5 eV. The sphere's plasmon needs ε₁ near −3.5 and a small ε₂."]}, "run_times": {"this_property": ["r²SCAN single point with independent-particle optics (6 atoms, 486 k-points, 74 bands, k·p interpolation between the k-points): 76 s on 4 vCPUs (Intel Xeon)."]}}